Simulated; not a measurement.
{"formula": "Sc4Ru3Ag", "space_group": "P4/mmm", "property": "relaxed structure and formation energy", "method": {"name": "r²SCAN", "program": "dft", "known_error": "On alloys and other crystals with few anions or none in our tests, it missed measured formation enthalpies by 0.05 eV per atom and volumes by 1.5% on average. Its competing phases and elements may have used any of our builds. Put on one zero, their energies agreed within 0.13 meV per atom in nine of ten, but about one magnetic run in fifty ended in another state."}, "notes": ["A learned potential took the relaxation's first steps, and DFT finished it. No distortion of lower symmetry was looked for, except any that an order of spins or orbitals brings, so the crystal may be unstable against one.", "The hull is built from a list of measured and predicted phases of these elements, in the same method. Most of those were relaxed by a learned potential and then loosely by DFT, which in a few left the potential's cell as it was.", "In our tests the cohesive energies of 22 transition metals missed by 0.4 eV per atom on average, and a compound carries its elements' errors in proportion.", "The states at the Fermi level are averaged over about 0.1 eV.", "A label such as Ru1 counts that element's sites, in the structure's order.", "The formation energy is relative to hcp Sc (ferromagnetic in r²SCAN, unlike the real metal; the moments lower that metal by about 40 meV per Sc atom), hcp Ru and fcc Ag.", "Our list of phases has no other structure of this formula, so none was compared."], "values": {"formation_energy_eV_per_atom": -0.551, "energy_above_hull_meV_per_atom": 10, "cohesive_energy_eV_per_atom": 5.28, "band_gap_eV": 0.0, "states_at_fermi_level_per_eV_per_atom": 0.47, "unenhanced_sommerfeld_coefficient_mJ_per_K2_per_mol_of_atoms": 1.11, "density_g_per_cm3": 7.22, "volume_Å3_per_atom": 17.0, "magnetic_order": "none", "dimensions_of_bonding": 3, "is_polar": false, "nearest_neighbours_Å": {"Sc–Ru": 2.76, "Sc–Ag": 2.85}, "neighbours": {"Sc": "6 Ru (4 at 2.76 and 2 at 2.85 Å), 2 Ag at 2.85 Å and 6 Sc (1 at 3.10, 4 at 3.23 and 1 at 3.43 Å)", "Ru1": "8 Sc at 2.76 Å and 6 Ru (4 at 3.23 and 2 at 3.26 Å)", "Ru2": "8 Sc at 2.85 Å, 4 Ag at 3.23 Å and 2 Ru at 3.26 Å", "Ru3": "8 Sc at 2.76 Å, 4 Ru at 3.23 Å and 2 Ag at 3.26 Å", "Ag": "8 Sc at 2.85 Å and 6 Ru (4 at 3.23 and 2 at 3.26 Å)"}, "lowest_mixture_of_other_formulas": [{"formula": "Sc3Ru2Ag", "space_group": "P4/mmm", "share_of_atoms": 0.5, "formation_energy_eV_per_atom": -0.557, "structure_is_from": "Alexandria"}, {"formula": "Sc6Ru5Ag", "space_group": "Immm", "share_of_atoms": 0.5, "formation_energy_eV_per_atom": -0.565, "structure_is_from": "Alexandria"}], "energy_above_that_mixture_meV_per_atom": 10}, "structure": {"cell": {"a": 4.565, "c": 6.525}, "sites": [["Sc", "4i", 0, 0.5, 0.2374], ["Ru", "1a", 0, 0, 0], ["Ru", "1b", 0, 0, 0.5], ["Ru", "1c", 0.5, 0.5, 0], ["Ag", "1d", 0.5, 0.5, 0.5]], "relaxed_in": "r²SCAN", "before_relaxation": {"source": "a guess, made by putting other elements into a known structure and scaling its cell", "space_group": "P4/mmm", "cell": {"a": 4.606, "c": 6.514}, "sites": [["Sc", "4i", 0, 0.5, 0.2448], ["Ru", "1a", 0, 0, 0], ["Ru", "1b", 0, 0, 0.5], ["Ru", "1c", 0.5, 0.5, 0], ["Ag", "1d", 0.5, 0.5, 0.5]]}}, "notes_on_the_results": {"notes": ["No lower state came from starting with parallel spins."]}, "run_times": {"relaxation_and_ground_state": ["The learned potential PET-MAD, first guess at the structure, which DFT may not use (8 atoms): 10 s on 4 vCPUs (AMD EPYC).", "r²SCAN single point, 5 runs (8 atoms): from 12 s (64 k-points, spin-polarised) to 32 s (640 k-points) on 4 vCPUs (Intel Xeon), summing to 94 s.", "r²SCAN relaxation (8 atoms, 256 k-points, 4 steps): 18 s on 4 vCPUs (Intel Xeon).", "r²SCAN single point with band energies (8 atoms, 360 k-points, bands at 157 k-points): 19 s on 4 vCPUs (Intel Xeon).", "Together these used 9.4 vCPU-minutes."]}}